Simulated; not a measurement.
{"formula": "Sc5IrAg4", "space_group": "P4/mmm", "property": "orbital make-up of the electronic states", "method": {"name": "r²SCAN, with Löwdin's projections of the states", "program": "our DFT code", "known_error": "In our tests on 61 crystals, our DFT code and VASP agreed within 0.05 eV on a centre and 1 point on a share nine times in ten, but another choice of orbitals often changes a share by 10 to 60% of itself, and typically moves a centre by 0.1 eV, or by 0.3 for an early metal's d and 0.7 for a metal's p."}, "notes": ["Our DFT code projects the states on free atoms' orbitals, made orthogonal by Löwdin's method, and our own script averages over energy, so counts and shares are approximate.", "A shell's centre is the mean energy of the middle 80% of its filled states, over all its element's atoms, and its marks are the means around their 10% and 90% points. Its count includes its share of the bonds, so a formally empty shell has one too.", "Energies are from the Fermi level, and states are counted down to −12 eV, or −17 for Sc 3d. A shell may have gaps between its marks, so its centre is a mean and needn't be a level. Weight in a distant band can pull a mark far out, and the centre too.", "Densities of states are of both spins, and are converged to about 5%, except beside narrow peaks and in dips. Those at the Fermi level are averaged over about 0.1 eV, so beside a steep edge they take in its tail.", "The rest of the states lies in shells that aren't named, such as most elements' outer s, or in no orbital, as between the atoms. Most metals' empty p shells aren't projected on, so their neighbours' counts and shares take in part of that weight.", "The d shell of Sc is wide enough to take in part of the neighbours' states, so its weight in the filled states and at the Fermi level can be too high.", "These states are calculated without spin–orbit coupling, which would split Ir 5d."], "values": {"filled_shells": {"Sc 3d": {"electrons_per_atom": 1.8, "centre_eV": -2.07, "lower_mark_eV": -5.3, "upper_mark_eV": -0.2}, "Ir 5d": {"electrons_per_atom": 8.2, "centre_eV": -3.08, "lower_mark_eV": -4.3, "upper_mark_eV": -1.8}, "Ag 4d": {"electrons_per_atom": 9.7, "centre_eV": -5.38, "lower_mark_eV": -5.9, "upper_mark_eV": -4.7}}, "states_at_the_fermi_level_per_eV_per_atom": 0.71, "mean_states_per_eV_per_atom_in_ranges_from_the_fermi_level": {"−1.5 to 0 eV": 0.52, "−0.3 to 0 eV": 0.69, "0 to 0.3 eV": 0.74, "0 to 1.5 eV": 1.02}, "shares_at_the_fermi_level_percent": {"Sc 3d": 59, "Ir 5d": 9, "Ag 4d": 4, "the rest": 28}, "states_at_the_fermi_level_per_eV_per_atom_of_its_element": {"Sc 3d": 0.84, "Ir 5d": 0.62, "Ag 4d": 0.071}}, "structure": {"cell": {"a": 3.329, "c": 17.315}, "sites": [["Sc", "1a", 0, 0, 0], ["Sc", "2g", 0, 0, 0.2048], ["Sc", "2g", 0, 0, 0.4109], ["Ir", "1d", 0.5, 0.5, 0.5], ["Ag", "2h", 0.5, 0.5, 0.1013], ["Ag", "2h", 0.5, 0.5, 0.3067]], "relaxed_in": "r²SCAN", "starting_structure": "a calculated one from the Alexandria database"}, "ground_state": {"method": "r²SCAN", "program": "our DFT code", "energy_above_hull_meV_per_atom": 26, "magnetic_order": "none"}, "notes_on_the_results": {"notes": ["Within 1.5 eV of the Fermi level the density of states, per eV and atom and averaged over about 0.1 eV, is highest (1.54) at the upper end of that range. Within 1.5 eV of the Fermi level it is lowest (0.28) at −1.30 eV."]}, "run_times": {"this_property": ["Our DFT code, r²SCAN single point with density of states (10 atoms, 363 k-points, 1,600-point k-mesh for the density of states): 23 s on 16 vCPUs (AMD EPYC)."]}}